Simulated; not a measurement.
{"formula": "LaWO4F", "space_group": "C2/m", "property": "refractive index and optical absorption", "method": {"name": "r²SCAN by independent particles, moved to HSE06's gap, without excitons, local fields, phonons or spin–orbit coupling", "program": "dft", "known_error": "In our tests on 54 crystals with direct gaps over 1.2 eV, it missed the refractive index measured below the gap by 3% on average, while Abbe numbers were about a quarter too high, and absorption near the edge was often only half the measured."}, "notes": ["If p, d or f levels of W form a band edge, spin–orbit coupling mixes them, which can brighten a weak or forbidden transition, though not one that parity forbids, and can shrink the spread between polarisations. r²SCAN misplaces the f levels of La, so the transitions from or to them are unreliable.", "The onsets share the error of HSE06's gap. In our tests on 35 oxides of early transition metals to which it gave over 4 eV, HSE06's gap was always wider than the measured one, mostly an edge of absorption, by 1.0 eV on average.", "Coordinates of k are in the reciprocal axes of the conventional cell.", "The remaining notes are on the crystal's structure and ground state.", "In a wide-gap oxide of Ti, V, Nb, Ta, Mo or W, the gap in r²SCAN is typically 0 to 15% below the measured edge of absorption, by our tests."], "structure": {"cell": {"a": 9.997, "b": 7.692, "c": 7.184, "beta": 107.94}, "sites": [["La", "4i", 0.2053, 0, 0.1123], ["W", "4i", 0.3501, 0, 0.7256], ["O", "4i", 0.2679, 0, 0.4708], ["O", "4i", 0.4655, 0, 0.2207], ["O", "8j", 0.2041, 0.3187, 0.1585], ["F", "4i", 0.0137, 0, 0.8259]], "relaxed_in": "r²SCAN", "starting_structure": "a calculated one from the Alexandria database"}, "values": {"refractive_index_at_long_wavelengths": 1.75, "electronic_permittivity": 3.06, "refractive_index_at_589_nm": 1.78, "refractive_index_at_589_nm_by_polarisation": {"along b": 1.74, "nearly perpendicular to the bc plane": 1.79, "at 6° from c": 1.8}, "birefringence_at_long_wavelengths": 0.061, "birefringence_at_589_nm": 0.065, "abbe_number": 40, "onset_of_direct_absorption_at_1_per_μm_eV": 6.23, "onset_above_band_gap_eV": 0.25, "onset_of_direct_absorption_at_10_per_μm_eV": 6.48, "direct_absorption_at_589_nm_per_μm": 0, "efficiency_of_an_ideal_solar_cell_0.5_μm_thick_by_direct_absorption_percent": 0.0}, "ground_state": {"method": "r²SCAN", "program": "dft", "energy_above_hull_meV_per_atom": 39, "magnetic_order": "none"}, "notes_on_the_results": {"notes": ["Every transition is moved up by 1.11 eV, which makes the least direct gap 6.07 eV, as in HSE06. The band gap in HSE06 is 5.98 eV, and without phonons nothing is absorbed between the two.", "The transition across r²SCAN's least direct gap, at the zone-boundary point k = (0, 0, 0.5), is forbidden or nearly so: its Kane energy 2|p|²/m is under 0.01 eV. The first transition at that point whose mean Kane energy is 1 eV or more lies 0.37 eV higher.", "Some polarisation reaches 1 per μm at 6.12 eV, and at 6.37 eV all of them do, a spread of 0.25 eV. The first polarisation lies along b and the last at 11° from c, 90° apart.", "Up to 13 eV, the mean ε₂, smoothed by 0.1 eV, has peaks of 4.5 at 7.0 eV, 3.8 at 9.9 eV and 3.9 at 11.2 eV."]}, "run_times": {"this_property": ["HSE06 single point with band energies (14 atoms, 3×3×3 k-mesh, bands at 5 k-points): 13 s on 16 vCPUs (AMD EPYC).", "r²SCAN single point with independent-particle optics (14 atoms, 75 k-points, 142 bands, k·p interpolation between the k-points): 93 s on 4 vCPUs (AMD EPYC).", "r²SCAN single point with independent-particle optics (14 atoms, 75 k-points, 1 k-point for the optics, 65 empty bands): 31 s on 4 vCPUs (AMD EPYC).", "Together these used 12 vCPU-minutes."]}}